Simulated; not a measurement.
{"series": "Capture at the (0/-1) level of B_Si in silicon, alone and with a neighbouring defect", "what_changes": "the neighbour", "about": "These values are gathered from the members' own records, and the series may have further members that aren't given here. A pair of members is compared in the methods that have both. The methods disagree on it if two put it in opposite orders, each by more than any stated margin, and it's otherwise too close to tell if one is within that margin. Signs are counted likewise. A percentage is null where the mean size is within the margin. Agreement between methods doesn't show that they're right.", "quantities": [{"quantity": "the level above the valence band, in eV", "methods_and_checks": ["DFT, in supercells of 120 to 224 sites, with the screened hybrid HSE06, r²SCAN with 1/ε∞ of exact exchange (DD-r²SCAN), the middle-range hybrid HISS and plain r²SCAN. Each has its own band edges and its own curves, along the line between the two charges' minima. A small v is a vacancy. HSE06's levels passed their lab check, missing 55 measured ones, mostly in Si, Ge and GaN, by 0.13 eV on average (10% of the gap), while HISS's and r²SCAN's failed it. HSE06's differences within a host missed by 0.14 eV, nearly their own mean size, its only three in oxides were about 0.4 eV too shallow, and no gate oxide or silicon nitride was checked."], "members": [{"member": "B_Si–v_Si", "note": "Its own record has further notes.", "DD-r²SCAN": 0.69, "HISS": 0.91, "r²SCAN": 0.51}, {"member": "B_Si–N_Si", "HSE06": 0.98, "DD-r²SCAN": 0.88, "HISS": 1.21, "r²SCAN": 0.66}, {"member": "Al_Si–B_Si", "note": "Its own record has further notes.", "HSE06": 0.08, "DD-r²SCAN": 0.08}, {"member": "B_Si–Si_i", "note": "0 is never the stable charge.", "HSE06": 0.79, "DD-r²SCAN": 0.81, "r²SCAN": 0.59}, {"member": "B_Si–Ni_i", "note": "Its own record has further notes.", "HSE06": 0.55, "HISS": 0.93}, {"member": "B_Si–Zn_Si", "note": "Its own record has further notes.", "HSE06": 0.23, "DD-r²SCAN": 0.23, "HISS": 0.34}, {"member": "B_Si–Ga_Si", "note": "Its own record has further notes.", "HSE06": 0.23, "DD-r²SCAN": 0.17, "HISS": 0.46}, {"member": "B_Si–In_Si", "note": "Its own record has further notes.", "HSE06": 0.24, "DD-r²SCAN": 0.21}, {"member": "B_Si–Pt_Si", "HSE06": 0.71, "DD-r²SCAN": 0.73, "HISS": 0.9, "r²SCAN": 0.55}, {"member": "Au_Si–B_Si", "note": "Its own record has further notes.", "HSE06": 0.57, "DD-r²SCAN": 0.54, "HISS": 0.66, "r²SCAN": 0.42}]}, {"quantity": "the mean of the two charges' relaxation energies, in eV", "methods_and_checks": ["DFT, in supercells of 120 to 224 sites, with the screened hybrid HSE06, r²SCAN with 1/ε∞ of exact exchange (DD-r²SCAN), the middle-range hybrid HISS and plain r²SCAN. Each has its own band edges and its own curves, along the line between the two charges' minima. A small v is a vacancy. These missed their lab check: 20 in HSE06, mostly in GaN, were too large by 0.17 eV on average (53% of their mean), as an offset and not a factor, though changes within a host were good to 28%."], "members": [{"member": "B_Si–v_Si", "note": "Its own record has further notes.", "HSE06": 0.23, "HISS": 0.22, "r²SCAN": 0.16}, {"member": "B_Si–N_Si", "HSE06": 0.07, "DD-r²SCAN": 0.07, "HISS": 0.09, "r²SCAN": 0.06}, {"member": "Al_Si–B_Si", "note": "Its own record has further notes.", "HSE06": 0.08, "DD-r²SCAN": 0.03}, {"member": "B_Si–Si_i", "note": "0 is never the stable charge.", "HSE06": 0.25, "DD-r²SCAN": 0.23}, {"member": "B_Si–Ni_i", "note": "Its own record has further notes.", "HSE06": 0.15}, {"member": "B_Si–Zn_Si", "note": "Its own record has further notes. HSE06's and DD-r²SCAN's rest on an extended curve.", "HSE06": 0.13, "HISS": 0.17}, {"member": "B_Si–Ga_Si", "note": "Its own record has further notes. HSE06's and DD-r²SCAN's rest on an extended curve.", "HSE06": 0.31, "DD-r²SCAN": 0.25}, {"member": "B_Si–In_Si", "note": "Its own record has further notes.", "DD-r²SCAN": 0.1, "HISS": 0.25}, {"member": "B_Si–Pt_Si", "HSE06": 0.09, "DD-r²SCAN": 0.09, "r²SCAN": 0.08}, {"member": "Au_Si–B_Si", "note": "Its own record has further notes.", "HSE06": 0.09, "DD-r²SCAN": 0.09, "r²SCAN": 0.05}]}, {"quantity": "the classical barrier to capturing an electron, in eV, where the level is in the gap and the curves give one under 2.5", "methods_and_checks": ["DFT, in supercells of 120 to 224 sites, with the screened hybrid HSE06, r²SCAN with 1/ε∞ of exact exchange (DD-r²SCAN), the middle-range hybrid HISS and plain r²SCAN. Each has its own band edges and its own curves, along the line between the two charges' minima. A small v is a vacancy. These missed their lab check: half of 16 in HSE06 were 0.12 to 2.3 eV where the measured activation energy is under 0.09, so a high one doesn't show that the real capture is slow."], "members": [{"member": "B_Si–v_Si", "note": "Its own record has further notes. HSE06's, DD-r²SCAN's, HISS's and r²SCAN's rest on an extended curve.", "HSE06": 0.02, "DD-r²SCAN": 0.07, "HISS": 0.04, "r²SCAN": 0.01}, {"member": "B_Si–N_Si", "HSE06": 0.05, "HISS": 0.07, "r²SCAN": 0.03}, {"member": "Al_Si–B_Si", "note": "Its own record has further notes. HSE06's and DD-r²SCAN's rest on an extended curve."}, {"member": "B_Si–Si_i", "note": "0 is never the stable charge. HSE06's rests on an extended curve.", "HSE06": 0.01, "DD-r²SCAN": 0.02, "HISS": 0.02, "r²SCAN": 0.0}, {"member": "B_Si–Ni_i", "note": "Its own record has further notes. HSE06's is not found, as the level stops moving."}, {"member": "B_Si–Zn_Si", "note": "Its own record has further notes. HSE06's, DD-r²SCAN's and HISS's rest on an extended curve."}, {"member": "B_Si–Ga_Si", "note": "Its own record has further notes. HSE06's is 0.2 to 0.6, by where the extension begins. In HSE06 the range of the electron's barrier includes an extension from a point at which two orbitals seem to mix, which tends to be too high."}, {"member": "B_Si–In_Si", "note": "Its own record has further notes. HSE06's is 0.6 to 1.2, by where the extension begins. In HSE06 the range of the electron's barrier includes an extension from a point at which two orbitals seem to mix, which tends to be too high."}, {"member": "B_Si–Pt_Si", "note": "HSE06's, DD-r²SCAN's, HISS's and r²SCAN's rest on an extended curve.", "r²SCAN": 0.06}, {"member": "Au_Si–B_Si", "note": "Its own record has further notes."}]}, {"quantity": "the classical barrier to capturing a hole, in eV, where the level is in the gap and the curves give one under 2.5", "methods_and_checks": ["DFT, in supercells of 120 to 224 sites, with the screened hybrid HSE06, r²SCAN with 1/ε∞ of exact exchange (DD-r²SCAN), the middle-range hybrid HISS and plain r²SCAN. Each has its own band edges and its own curves, along the line between the two charges' minima. A small v is a vacancy. These missed their lab check: half of 16 in HSE06 were 0.12 to 2.3 eV where the measured activation energy is under 0.09, so a high one doesn't show that the real capture is slow."], "members": [{"member": "B_Si–v_Si", "note": "Its own record has further notes. HSE06's is 0.4 to 2.1, by where the extension begins. HISS's and r²SCAN's rest on an extended curve. In HSE06 the range of the hole's barrier includes an extension from a point at which two orbitals seem to mix, which tends to be too high."}, {"member": "B_Si–N_Si", "note": "HSE06's, DD-r²SCAN's, HISS's and r²SCAN's rest on an extended curve."}, {"member": "Al_Si–B_Si", "note": "Its own record has further notes. HSE06's is 0.0 to 1.9, by where the extension begins. In HSE06 the range of the hole's barrier includes an extension from a point at which two orbitals seem to mix, which tends to be too high."}, {"member": "B_Si–Si_i", "note": "0 is never the stable charge. HSE06's, DD-r²SCAN's, HISS's and r²SCAN's rest on an extended curve."}, {"member": "B_Si–Ni_i", "note": "Its own record has further notes. HSE06's, DD-r²SCAN's and HISS's rest on an extended curve."}, {"member": "B_Si–Zn_Si", "note": "Its own record has further notes. HSE06's is 0.0 to 0.2, by where the extension begins. HISS's rests on an extended curve. In HSE06 the range of the hole's barrier includes an extension from a point at which two orbitals seem to mix, which tends to be too high.", "HISS": 0.09}, {"member": "B_Si–Ga_Si", "note": "Its own record has further notes. HSE06's, DD-r²SCAN's and HISS's rest on an extended curve.", "HSE06": 0.0, "DD-r²SCAN": 0.01, "HISS": 0.02}, {"member": "B_Si–In_Si", "note": "Its own record has further notes. HSE06's, DD-r²SCAN's and HISS's rest on an extended curve.", "HSE06": 0.08, "HISS": 0.09}, {"member": "B_Si–Pt_Si", "note": "HSE06's, DD-r²SCAN's, HISS's and r²SCAN's rest on an extended curve."}, {"member": "Au_Si–B_Si", "note": "Its own record has further notes. HSE06's and DD-r²SCAN's rest on an extended curve."}]}]}